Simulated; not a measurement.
{"formula": "Ta4Nb3Au2", "space_group": "C2/m", "property": "orbital make-up of the electronic states", "method": {"name": "r²SCAN, with Löwdin's projections of the states", "program": "our DFT code", "known_error": "In our tests on 61 crystals, our DFT code and VASP agreed within 0.05 eV on a centre and 1 point on a share nine times in ten, but another choice of orbitals often changes a share by 10 to 60% of itself, and typically moves a centre by 0.1 eV, or by 0.3 for an early metal's d and 0.7 for a metal's p."}, "notes": ["Our DFT code projects the states on free atoms' orbitals, made orthogonal by Löwdin's method, and our own script averages over energy, so counts and shares are approximate.", "A shell's centre is the mean energy of the middle 80% of its filled states, over all its element's atoms, and its marks are the means around their 10% and 90% points. Its count includes its share of the bonds, so a formally empty shell has one too.", "Energies are from the Fermi level, and states are counted down to −12 eV, or −17 for Ta 5d and Nb 4d. A shell may have gaps between its marks, so its centre is a mean and needn't be a level. Weight in a distant band can pull a mark far out, and the centre too.", "Densities of states are of both spins, and are converged to about 5%, except beside narrow peaks and in dips. Those at the Fermi level are averaged over about 0.1 eV, so beside a steep edge they take in its tail.", "The rest of the states lies in shells that aren't named, such as most elements' outer s, or in no orbital, as between the atoms. Most metals' empty p shells aren't projected on, so their neighbours' counts and shares take in part of that weight.", "These states are calculated without spin–orbit coupling, which would split Au 5d and Ta 5d."], "values": {"filled_shells": {"Ta 5d": {"electrons_per_atom": 4.0, "centre_eV": -2.03, "lower_mark_eV": -5.0, "upper_mark_eV": -0.5}, "Nb 4d": {"electrons_per_atom": 4.4, "centre_eV": -1.99, "lower_mark_eV": -5.0, "upper_mark_eV": -0.4}, "Au 5d": {"electrons_per_atom": 9.4, "centre_eV": -5.62, "lower_mark_eV": -6.2, "upper_mark_eV": -3.7}}, "states_at_the_fermi_level_per_eV_per_atom": 0.84, "mean_states_per_eV_per_atom_in_ranges_from_the_fermi_level": {"−1.5 to 0 eV": 0.99, "−0.3 to 0 eV": 0.84, "0 to 0.3 eV": 0.97, "0 to 1.5 eV": 0.7}, "shares_at_the_fermi_level_percent": {"Ta 5d": 42, "Nb 4d": 38, "Au 5d": 5, "the rest": 15}, "states_at_the_fermi_level_per_eV_per_atom_of_its_element": {"Ta 5d": 0.79, "Nb 4d": 0.96, "Au 5d": 0.2}}, "structure": {"cell": {"a": 10.1, "b": 3.479, "c": 9.545, "beta": 107.11}, "sites": [["Ta", "4i", 0.0059, 0, 0.6658], ["Ta", "4i", 0.3376, 0, 0.1054], ["Nb", "2a", 0, 0, 0], ["Nb", "4i", 0.3365, 0, 0.4488], ["Au", "4i", 0.3284, 0, 0.7718]], "relaxed_in": "r²SCAN", "starting_structure": "a calculated one from the Alexandria database"}, "ground_state": {"method": "r²SCAN", "program": "our DFT code", "energy_above_hull_meV_per_atom": 91, "magnetic_order": "none"}, "notes_on_the_results": {"notes": ["Within 1.5 eV of the Fermi level the density of states, per eV and atom and averaged over about 0.1 eV, is highest (1.32) at the lower end of that range. Within 1.5 eV of the Fermi level it is lowest (0.54) at +1.30 eV."]}, "run_times": {"this_property": ["Our DFT code, r²SCAN single point with density of states (9 atoms, 484 k-points, 3,200-point k-mesh for the density of states): 59 s on 16 vCPUs (Intel Xeon)."]}}